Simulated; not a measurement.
{"formula": "LiGd2RuO6", "space_group": "P2_1/c", "property": "Mössbauer parameters", "of": {"nucleus": "155Gd"}, "method": {"name": "r²SCAN", "program": "dft", "known_error": "In our tests its isomer shifts missed 17 measured ones by 0.02 mm/s on average, of a range of 0.7."}, "notes": ["The parameters are for atoms at rest. Velocities are for the γ ray of 86.5 keV. The coupling is eQVzz, for the ground level's tabulated quadrupole moment Q of +1270 mb (Stone, IAEA, INDC(NDS)-0833, 2021).", "The isomer shift is against a source in SmPd₃, from the density at the nucleus by a straight line that is fitted to the measured shifts of 17 sites. Thirteen of those sites are in closely related silicides, and none is in an oxide. In our tests on three metals, Vzz was 0.4 to 1.6 times the measured one.", "Spin–orbit coupling is left out, which can move the gradients at and beside Gd. In our tests it moved some heavy elements' by next to nothing, and Bi's in Bi₂Se₃ by over half.", "The gradients are those of the magnetic state, whose order, uneven filling of the orbitals or slight distortion can give a site a gradient or an asymmetry that the structure's symmetry forbids.", "The remaining notes are on the crystal's structure and ground state.", "r²SCAN can choose the wrong magnetic order, or give one to a crystal that really has none."], "caution": "The crystal's structure or ground state is in some doubt; see the notes after the results.", "values": {"sites": {"Gd": {"isomer_shift_mm_per_s": 0.55, "quadrupole_coupling_mm_per_s": -6.07, "Vzz_1e21_V_per_m2": -13.8, "asymmetry": 0.4, "Vzz_axis": "towards a neighbouring O"}}}, "structure": {"cell": {"a": 5.321, "b": 5.72, "c": 9.21, "beta": 124.69}, "sites": [["Li", "2a", 0, 0, 0], ["Gd", "4e", 0.2296, 0.0769, 0.7488], ["Ru", "2d", 0.5, 0, 0.5], ["O", "4e", 0.1478, 0.1812, 0.4488], ["O", "4e", 0.2668, 0.7083, 0.442], ["O", "4e", 0.3646, 0.0365, 0.2555]], "relaxed_in": "r²SCAN", "starting_structure": "a calculated one from the Materials Project"}, "ground_state": {"method": "r²SCAN", "program": "dft", "energy_above_hull_meV_per_atom": 0, "magnetic_order": "antiferromagnetic"}, "notes_on_the_results": {"notes": ["No hyperfine field is given, since in our tests at Eu and Gd its contact part was 3 to 8 times the whole measured field.", "The remaining notes are on the crystal's structure and ground state.", "Without a U, the gap in r²SCAN of a compound with moments on an open d shell can be several times too narrow.", "The ground state leaves out spin–orbit coupling, which is strong on Ru, and can change or remove the moments, and with them the order and any gap."]}, "run_times": {"this_property": ["r²SCAN single point with electric field gradients (40 atoms, 96 k-points, spin-polarised): 86 s on 16 vCPUs (Intel Xeon)."]}}